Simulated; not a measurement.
{"step": "SiH3SiH2SiH2* → SiH3SiH2* + SiH2*", "face": "tetragonal MoSi₂(112)", "about": "Part of a network of reactions for the thermal atomic layer deposition of MoSi2 on itself. The slab was cut from the crystal at rev-vdW-DF2's lattice (a = 3.215, c = 7.867 Å), and is 8.3 Å thick, with its lowest 57% of atoms held and Si outermost. In rev-vdW-DF2 it had the lowest surface energy of 19 endings of 9 low-index faces that aren't polar, each in its smallest cell, at chemical potentials midway between those of the film's equilibria with its two neighbouring solids. In rev-vdW-DF2's tests of this slab with Cl, CO and an adatom, a finer k-mesh than the energies' moved an energy of adsorption by up to 0.02 eV (1.8%), a wider cell (where the site was the same) by 0.03 eV (2.3%), and more held layers by 0.09 eV (7.4%), where the percentages are of those energies' mean size. Its outer atoms shift off their symmetric places, in patterns that lie within 0.02 eV a cell of one another. The film is taken to be this form of the crystal, though it may grow in another, or be amorphous.", "method": "Plane-wave PAW DFT in our DFT code. rev-vdW-DF2 made the structures and vibrations, from starts that learned potentials proposed, and r²SCAN+rVV10, optB88-vdW and RPBE are single points on those structures. optB88-vdW is close kin to rev-vdW-DF2, so their agreement shows little, and RPBE has no dispersion, so it binds large fragments too weakly. A star marks what is adsorbed. Each fragment is alone in its cell on a clean face, where a film that grows is crowded and rough. Energies are electronic, with no zero-point energy unless they say so. The slab is Mo24Si60, with its lowest 48 atoms held, in a cell of 1.24 nm² by 25 Å, with a dipole correction. Its k-mesh is 2×2 shifted for structures and 3×3 for energies, which are extrapolated from a Gaussian smearing of 0.2 eV. Each energy had a search for lower electronic states. rev-vdW-DF2's also tested for a magnet, and the other methods have spin only where it found one. Wavenumbers are with the slab held still, so by the reduced mass the stretch of a bond to one of its atoms is too low, by up to about half where that atom is much the lighter. Reactants and products are each at their lowest found, and apart, from runs that aren't among those timed here. Atoms count as bonded within 1.22 times the sum of their covalent radii plus 0.1 Å, and hollows of different stacking aren't told apart.", "search": "The learned potential PET-MAD began 18 scans and 40 guesses with the bonds half made, and refined the lowest, which it also tried at 24 other places. Another learned potential climbed from 32 copies of the lowest tops. DFT tried 3 of the lowest paths, and a lower one may exist. Moves between sites and conformers are taken to be faster than the step. One calculator jumped between all these structures, which is the likely cause of any warning on its trajectory's energy.", "known_errors": ["Against 15 barriers of small molecules on Ru, Rh, Ir and NiAl, derived from measurements (three are those of functionals that match molecular beams, one of them RPBE), the mean absolute error was 0.41 eV (46% of the mean size) in rev-vdW-DF2, 0.50 (55%) in r²SCAN+rVV10, 0.35 (39%) in optB88-vdW and 0.16 (18%) in RPBE. On average rev-vdW-DF2 put the 7 from the gas 0.56 eV (77%) too low, the 5 splittings on the surface 0.29 eV (31%) too low and the 3 recombinations 0.28 eV (22%) too high. In rev-vdW-DF2, 29 differences between them of over 0.2 eV (0.87 on average) were 58% off, and 86% had the right sign. So rev-vdW-DF2 missed our pass mark (0.2 eV and 25%, with differences under 50% off and 85% right in sign). RPBE met it. Trends between faces are barely tested. No measured case had a halogen, a precursor or a large ligand, or was on Mo or a silicide.", "A random 162 steps were searched again on PET-MAD alone, about three times as hard and from another seed. In rev-vdW-DF2 its top was over 0.1 eV lower (about 14% of a typical barrier) in 24, and that much higher in 11. Only 10 of the lower ones were converged saddles that lead to the products, and those were at most 0.5 eV lower.", "As a test of the program alone, VASP made r²SCAN+rVV10 single points on the same structures for 1099 steps of smaller fragments without spin. Its barriers differed from our DFT code's by a mean 0.004 eV (0.6% of their mean size), and by at most 0.03."], "outcome": "The top is a saddle that was converged on DFT's forces, with a negative curvature along its mode. DFT relaxations from its two sides gave the structures before and after it. Those could stop at 0.05 eV/Å, so either may be a shelf and no true minimum.", "top_above_the_reactants_eV": {"rev-vdW-DF2": 0.61, "r²SCAN+rVV10": 0.63, "optB88-vdW": 0.67, "RPBE": 0.72, "range": "0.11 eV, 17% of their mean size (0.06 eV without RPBE)"}, "reaction_energy_eV": {"rev-vdW-DF2": -0.5, "r²SCAN+rVV10": -0.6, "optB88-vdW": -0.43, "RPBE": -0.42, "range": "0.18 eV, 37% of their mean size (0.17 eV without RPBE)", "signs": "agree"}, "rates": {"about": "By transition-state theory, at kT/h over the highest in free energy of the top and the two sides, with no tunnelling, diffusion or count of equivalent paths. Where two fragments meet, a constant is per site, and is to be multiplied by both coverages. The adsorbate's atoms vibrate harmonically on a rigid slab, with imaginary modes and those under 50 cm⁻¹ raised to that, which understates the entropy of what is loosely bound.", "°C": [200, 300, 400], "forward": {"rev-vdW-DF2_zero_point_change_to_the_top_eV": -0.02, "rev-vdW-DF2_prefactor_over_the_top_at_300_°C_per_s": "4.0e+12", "log10_rate_constant_per_s": {"rev-vdW-DF2": [6.3, 7.4, 8.2], "r²SCAN+rVV10": [6.1, 7.2, 8.0], "optB88-vdW": [5.6, 6.8, 7.7], "RPBE": [5.1, 6.5, 7.4], "range": [1.2, 0.9, 0.8], "range_without_RPBE": [0.7, 0.6, 0.5]}}, "backward": {"rev-vdW-DF2_zero_point_change_to_the_top_eV": -0.01, "rev-vdW-DF2_prefactor_over_the_top_at_300_°C_per_s": "5.0e+12", "log10_rate_constant_per_s": {"rev-vdW-DF2": [1.0, 3.0, 4.5], "r²SCAN+rVV10": [-0.3, 1.9, 3.6], "optB88-vdW": [1.1, 3.1, 4.5], "RPBE": [0.7, 2.8, 4.3], "range": [1.4, 1.2, 0.9], "range_without_RPBE": [1.4, 1.2, 0.9]}}}, "in_rev-vdW-DF2": {"apart": {"SiH3SiH2SiH2*": "Si to 1 Si", "SiH2*": "Si to 1 Mo and 1 Si", "SiH3SiH2*": "Si to 1 Si"}, "along_the_path": {"before": {"eV_against_the_top_on_the_structures_mesh": -0.56, "parting_Si1–Si4_Å": 2.35, "bonded": "Si to 1 Si"}, "top": {"eV_against_the_top_on_the_structures_mesh": 0.0, "parting_Si1–Si4_Å": 2.41, "bonded": "Si to 1 Mo and 1 Si"}, "after": {"eV_against_the_top_on_the_structures_mesh": -0.97, "parting_Si1–Si4_Å": 3.56, "bonded": "Si to 1 Mo and 1 Si; Si to 1 Si"}}, "at_the_top": {"bonds_to_the_slab_Å": {"Si1–Si(s)": [2.42], "Si1–Mo(s)": [2.97]}, "own_bonds_Å": {"Si1–H2": 1.5, "Si1–H3": 1.5, "Si1–Si4": 2.41, "Si4–H5": 1.5, "Si4–H6": 1.5, "Si4–Si7": 2.35, "Si7–H8": 1.49, "Si7–H9": 1.5, "Si7–H10": 1.5}, "bader_charge_e": -0.01, "bader_charges_e": {"Si1": 1.24, "Si4": 1.23, "Si7": 1.98}, "work_function_eV": {"clean": 4.58, "with_it": 4.43}, "d_band_centre_of_the_bonded_atoms_when_clean_eV": -0.28, "largest_move_of_a_slab_atom_Å": 0.2, "wavenumbers_cm-1": "84i 37 44 59 84 99 122 242 320 332 386 422 461 481 580 610 645 686 835 839 885 900 909 2095 2103 2127 2130 2132 2142 2150", "structure_Å": "Si1 0.00 0.00 1.74; H2 1.37 -0.06 2.33; H3 -0.68 1.30 2.04; Si4 -1.26 -1.51 3.12; H5 -1.01 -2.94 2.74; H6 -0.70 -1.30 4.50; Si7 -3.56 -1.03 3.18; H8 -4.33 -1.72 2.10; H9 -4.10 -1.46 4.51; H10 -3.76 0.45 3.05; Mo(s) 0.70 0.43 -1.11; Si(s) -0.63 -1.43 -0.11"}}, "run_times": ["a search for a fragment's poses with the learned potential PET-MAD (94 atoms): 526 s on 16 vCPUs (AMD EPYC).", "a search for a step's saddles with the learned potential PET-MAD (94 atoms): 1,280 s on 16 vCPUs (AMD EPYC).", "rev-vdW-DF2 search for a saddle and its ends in our DFT code, with the learned potential PET-MAD choosing the steps, 2 runs (94 atoms): 529 to 728 s each on 16 vCPUs (AMD EPYC).", "rev-vdW-DF2 relaxation of a slab in our DFT code (84 atoms): 23 s on 16 vCPUs (AMD EPYC).", "rev-vdW-DF2 single point on a slab in our DFT code, with a search for lower electronic states, 3 runs (84 to 94 atoms): 16 to 309 s each on 16 vCPUs (AMD EPYC).", "r²SCAN+rVV10 single point on a slab in our DFT code, with a search for lower electronic states, 2 runs (84 to 94 atoms): 92 to 138 s each on 16 vCPUs (AMD EPYC).", "optB88-vdW single point on a slab in our DFT code, with a search for lower electronic states, 2 runs (84 to 94 atoms): 29 to 54 s each on 16 vCPUs (AMD EPYC).", "RPBE single point on a slab in our DFT code, with a search for lower electronic states, 2 runs (84 to 94 atoms): 37 to 41 s each on 16 vCPUs (AMD EPYC).", "searches for saddles and their ends with a learned potential, and not DFT (94 atoms): 22 s on one shared H100.", "rev-vdW-DF2 force constants of an adsorbate by finite differences in our DFT code, 2 runs (94 atoms): 340 to 417 s each on 16 vCPUs (AMD EPYC)."]}